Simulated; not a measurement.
{"formula": "RuCuSn4", "space_group": "I4/mcm", "property": "Bader charges", "method": {"name": "r²SCAN, with Bader's analysis of the density", "program": "our DFT code", "known_error": "In our tests on over 100 crystals, our DFT code's and VASP's mean charges of an element differed by 0.01 e in the median, and by about 0.3 e at most, in perchlorates, where our DFT code's match a calculation with all the electrons."}, "notes": ["A Bader charge is not an oxidation state: in a salt it's usually smaller, and in an alloy it also counts how the atoms share the space.", "Our own script averages the atoms' charges, and gives any maximum of the density on a bond between two like atoms of a non-metal or metalloid to those atoms.", "Electrons between the atoms, as in an electride, count as an atom's unless the density has a maximum there.", "The values leave out spin–orbit coupling.", "The remaining notes are on the crystal's structure and ground state.", "r²SCAN puts grey tin, the reference for Sn, about 0.1 eV per atom too far below white tin, the metal (against the real difference in Mehl et al., arXiv:2010.07168). So a metal's formation energy can be about 0.1 eV too high for each Sn atom, as our fit to measured intermetallics also finds, with a wide scatter. That changes its energy above the hull only where elemental Sn is a competing phase."], "values": {"mean_charges_e": {"Ru": -0.8, "Cu": -0.03, "Sn": 0.21}, "mean_basin_volumes_Å3": {"Ru": 18.8, "Cu": 14.5, "Sn": 21.9}}, "structure": {"cell": {"a": 6.614, "c": 11.057}, "sites": [["Ru", "4a", 0, 0, 0.25], ["Cu", "4c", 0, 0, 0], ["Sn", "16l", 0.1589, 0.6589, 0.1351]], "relaxed_in": "r²SCAN", "starting_structure": "a calculated one from the Alexandria database"}, "ground_state": {"method": "r²SCAN", "program": "our DFT code", "energy_above_hull_meV_per_atom": 50, "magnetic_order": "none"}, "run_times": {"this_property": ["Our DFT code, r²SCAN single point with Bader charges (12 atoms, 432 k-points): 36 s on 4 vCPUs (AMD EPYC)."]}}